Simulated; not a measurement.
{"reaction": "SnH3(OEt) → SnH2 + EtOH", "what": "Reductive elimination of H–OEt from ethoxotrihydridotin, in the gas", "ligands": {"OEt": "ethoxo"}, "about": "Each species is calculated as one uncharged molecule in vacuum, in its lowest form found, whatever its form in a real solid, liquid or vapour. Molecules are chosen to fill series, and some have never been made.", "series": ["Reductive elimination of H–OEt from MH3(OEt), in the gas", "Reductive elimination of H–X from SnH3X, in the gas"], "method": {"program": "The DFT code, in Gaussian basis sets, with all electrons and scalar relativity (X2C).", "structures": "Shapes, conformers and spins were searched with the learned potential OrbMol-v2. The lowest few of each spin were then relaxed in PBE0-D3(BJ), which also gave the harmonic vibrations. That used x2c-TZVPPall on C and H, and the energies' basis on other atoms.", "energies": "Single points on those structures, each with a search for lower electronic states, in x2c-TZVPPall (quadruple zeta from K on) with added diffuse functions, and with no counterpoise correction. Open shells are unrestricted, and so is a singlet where that lowers it. Each species has the spin that is lowest in ωB97M-V, which is the main method. ωB97M(2) is a double hybrid.", "CCSD(T)": "On restricted Hartree–Fock orbitals, in x2c-TZVPPall, plus MP2's change on going to x2c-QZVPPall with added diffuse functions. Hf to Hg instead have cc-pwCVTZ-PP and cc-pwCVQZ-PP, with core potentials. The valence is correlated, with any shells just under it, and the rest is frozen. It isn't extrapolated to a complete basis.", "thermal_terms": "An ideal gas at 1 bar, of rigid rotors with PBE0-D3(BJ)'s unscaled harmonic vibrations. The entropy of modes under about 100 cm⁻¹ is damped by Grimme's formula. Only one conformer counts, so entropies and free energies of floppy molecules are rough. All the methods share these terms, and the spin–orbit shift.", "charges_and_bond_orders": "Intrinsic charges and spin populations come from the DFT code's own form of intrinsic atomic orbitals, and bond orders are Wiberg–Mayer indices in similar orbitals.", "spin_orbit_coupling": "Its shift is that of self-consistent two-component PBE0, in a triple-zeta basis with spin–orbit core potentials on heavy atoms. A light degenerate radical has its first-order lowering instead, and a free F, Cl or Br atom has its hydride's shift plus that lowering (an atom's from the DFT code's built-in PBE atom)."}, "check_against_measurements": "This reaction counts as unchecked, as the check had too few cases like it. On 16 measured enthalpies of reductive elimination (of H2, CH4, SiH4 or a halogen, mostly from groups 13 and 14), ωB97M-V is off by a mean of 11 kJ/mol (3.7%), and passes the marks that were set beforehand.", "check_of_the_search": "Of 139 random reactions that were searched again, with 2.5 times the effort and other random starts, 0 of 263 species and 2 of 32 saddles came out over 4 kJ/mol lower. The largest fall in a barrier was 41 kJ/mol (13%). The reaction enthalpies moved by a mean of 0.1 kJ/mol (0.04%). That leaves out 1 whose repeat hadn't ended.", "products_less_reactants": {"enthalpy_at_298_K_kJ_per_mol": {"ωB97M-V": 92.4, "PBE0-D3(BJ)": 92.9, "r²SCAN-D4": 104.9, "ωB97M(2)": 98.3, "CCSD(T)": 89.9}, "agreement": "The 5 values agree on its sign. They span 15 kJ/mol, or 16% of ωB97M-V's.", "its_parts_kJ_per_mol": {"ωB97M-V electronic energy": 90.8, "spin–orbit shift": -1.3, "PBE0-D3(BJ) zero-point energy": 0.0, "heating to 298 K": 2.8}, "PBE0-D3(BJ)_entropy_at_298_K_J_per_mol_K": 150, "ωB97M-V_Gibbs_energy_at_1_bar_kJ_per_mol": {"298 K": 48, "500 K": 16, "700 K": -15}, "D3(BJ)_dispersion's_part_of_PBE0's_value_kJ_per_mol": 6.7}, "barrier": {"path": "One step, in the reactant's spin, in which a hydrogen moves from the centre to the ligand, which leaves. No other mechanism was searched, and one may be faster.", "search": "It's the lowest found in 24 tries with the learned potential OrbMol-v2, refined in PBE0-D3(BJ). It was followed downhill to both sides in PBE0-D3(BJ) too.", "check_against_measurements": "This reaction counts as unchecked, as the check had too few cases like it. A check on 9 measured activation energies (of β-hydride elimination from alkyls of B, Al and Ga, and of the decay of SiH4, Si2H6 and GeH4) missed its marks, as only 5 gave a saddle in PBE0. With ωB97M-V added for such saddles, 9 of the same cases give one, and ωB97M-V is off by a mean of 10 kJ/mol (6.3%), and most on Si2H6, whose saddle lies under its products. Its changes between like molecules are 83% off, and too few are clear for a verdict.", "from_the_separate_reactants_to_the_saddle_without_tunnelling": {"enthalpy_at_298_K_kJ_per_mol": {"ωB97M-V": 198.7, "PBE0-D3(BJ)": 183.9, "r²SCAN-D4": 173.9, "ωB97M(2)": 198.0, "CCSD(T)": 191.3}, "agreement": "The 5 values agree on its sign. They span 25 kJ/mol, or 12% of ωB97M-V's.", "its_parts_kJ_per_mol": {"ωB97M-V electronic energy": 205.2, "spin–orbit shift": -0.3, "PBE0-D3(BJ) zero-point energy": -5.3, "heating to 298 K": -0.8}, "PBE0-D3(BJ)_entropy_at_298_K_J_per_mol_K": 2, "ωB97M-V_Gibbs_energy_at_1_bar_kJ_per_mol": {"298 K": 198, "500 K": 197, "700 K": 196}, "D3(BJ)_dispersion's_part_of_PBE0's_value_kJ_per_mol": -1.5}, "saddle_in_PBE0-D3(BJ)": {"imaginary_wavenumber_cm⁻¹": 1372, "breaking": [{"bond": "Sn–H", "length_Å": 1.764, "order": 0.72}, {"bond": "Sn–O", "length_Å": 2.156, "order": 0.65}], "forming": [{"bond": "O–H", "length_Å": 1.486, "order": 0.23}], "moving_hydrogen's_intrinsic_charge_e": 0.13, "centre's_intrinsic_charge_e": 0.58, "atoms_Å": "Sn 0.000 0.000 0.000; H 1.236 0.843 0.860; H -0.429 -1.676 0.345; H -0.073 0.787 -1.529; C 3.212 -1.801 -0.086; C 1.907 -2.399 0.385; O 0.824 -1.951 -0.404; H 4.043 -2.156 0.527; H 3.190 -0.710 -0.015; H 3.405 -2.074 -1.125; H 1.744 -2.154 1.446; H 1.941 -3.492 0.315"}}, "rates": {"method": "Transition-state theory for this one path, with no tunnelling or recrossing. It's capped where the step or its reverse would outrun the collisions of hard spheres 5 Å across. It's the forward rate alone, in the high-pressure limit, so a small molecule at a reactor's pressure can be far slower, and a surface far faster. The rates aren't checked against measurements, and an error of 10 kJ/mol changes one 8-fold at 300 °C. The methods share their entropies, whose error can be tenfold too, and isn't in the spread.", "200 °C": {"log10_of_the_rate_per_s": {"ωB97M-V": -8.8, "PBE0-D3(BJ)": -7.1, "r²SCAN-D4": -6.0, "ωB97M(2)": -8.7, "CCSD(T)": -8.0}, "spread_across_methods_in_powers_of_ten": 2.7, "in_ωB97M-V": {"set_by": "the saddle", "ΔH_kJ_per_mol": 198, "log10_of_the_prefactor_of_exp(−ΔH/RT)_per_s": 13.1}}, "300 °C": {"log10_of_the_rate_per_s": {"ωB97M-V": -4.8, "PBE0-D3(BJ)": -3.5, "r²SCAN-D4": -2.6, "ωB97M(2)": -4.8, "CCSD(T)": -4.2}, "spread_across_methods_in_powers_of_ten": 2.3, "in_ωB97M-V": {"set_by": "the saddle", "ΔH_kJ_per_mol": 197, "log10_of_the_prefactor_of_exp(−ΔH/RT)_per_s": 13.1}}, "400 °C": {"log10_of_the_rate_per_s": {"ωB97M-V": -2.1, "PBE0-D3(BJ)": -0.9, "r²SCAN-D4": -0.2, "ωB97M(2)": -2.0, "CCSD(T)": -1.5}, "spread_across_methods_in_powers_of_ten": 1.9, "in_ωB97M-V": {"set_by": "the saddle", "ΔH_kJ_per_mol": 197, "log10_of_the_prefactor_of_exp(−ΔH/RT)_per_s": 13.2}}}, "species": [{"species": "SnH3(OEt)", "name": "ethoxotrihydridotin", "formula": "C2H8OSn", "spin": "singlet", "starts_relaxed": {"by the learned potential": 24, "by DFT, until clearly higher": 3}, "in_PBE0-D3(BJ)": {"bonds_to_the_centre": [{"ligand": "H", "count": 2, "distances_Å": {"Sn–H": 1.711}, "bond_order": 0.92, "relaxed_force_constant_N_per_m": 218, "ligand's_intrinsic_charge_e": -0.16}, {"ligand": "H", "count": 1, "distances_Å": {"Sn–H": 1.7}, "bond_order": 0.95, "relaxed_force_constant_N_per_m": 228, "ligand's_intrinsic_charge_e": -0.13}, {"ligand": "OEt", "count": 1, "distances_Å": {"Sn–O": 1.969}, "bond_order": 0.72, "relaxed_force_constant_N_per_m": 317, "ligand's_intrinsic_charge_e": -0.49}], "angles_degrees": {"H–Sn–H": [111, 113], "H–Sn–O": [104, 107]}, "centre's_charge_e": {"intrinsic": 0.95, "Bader": 1.67}, "dipole_moment_D": 1.3, "highest_filled_level_eV": -7.46, "orbital_gap_eV": 6.96, "zero_point_energy_kJ_per_mol": 235.8, "entropy_at_298_K_J_per_mol_K": 349, "strongest_harmonic_infrared_bands_[cm⁻¹,km/mol]": [[638, 95], [685, 166], [1141, 139], [1932, 261], [1979, 127]], "atoms_Å": "Sn 0.000 0.000 0.000; H 0.170 0.808 1.499; H -1.032 -1.357 0.147; H -0.429 1.034 -1.279; C 3.777 -1.938 -0.243; C 2.438 -1.570 0.351; O 1.781 -0.669 -0.509; H 4.307 -2.638 0.406; H 4.393 -1.047 -0.371; H 3.642 -2.404 -1.221; H 2.588 -1.125 1.347; H 1.838 -2.481 0.498"}}, {"species": "SnH2", "name": "tin dihydride", "formula": "H2Sn", "spin": "singlet", "spins_tried": ["singlet", "triplet"], "starts_relaxed": {"by the learned potential": 18, "by DFT, until clearly higher": 6}, "in_PBE0-D3(BJ)": {"bonds_to_the_centre": [{"ligand": "H", "count": 2, "distances_Å": {"Sn–H": 1.774}, "bond_order": 0.97, "relaxed_force_constant_N_per_m": 176, "ligand's_intrinsic_charge_e": -0.16}], "angles_degrees": {"H–Sn–H": [91]}, "centre's_charge_e": {"intrinsic": 0.32, "Bader": 0.84}, "dipole_moment_D": 0.67, "highest_filled_level_eV": -6.62, "orbital_gap_eV": 3.63, "zero_point_energy_kJ_per_mol": 25.4, "entropy_at_298_K_J_per_mol_K": 230, "strongest_harmonic_infrared_bands_[cm⁻¹,km/mol]": [[786, 76], [1730, 846]], "atoms_Å": "Sn 0.000 0.000 0.000; H 1.169 0.105 -1.330; H 1.075 -1.102 0.882"}}, {"species": "EtOH", "name": "ethanol", "formula": "C2H6O", "smiles": "CCO", "spin": "singlet"}], "run_times": ["search over shapes, conformers and spins, with the learned potential OrbMol-v2, 3 runs (3 to 12 atoms): 14 to 52 s each on 4 vCPUs (AMD EPYC).", "PBE0-D3(BJ) relaxations and vibrations, in the DFT code, 3 runs (3 to 12 atoms): 13 to 272 s each on 4 vCPUs (AMD EPYC).", "single points in four functionals, with PBE0's charges and bond orders, in the DFT code, 4 runs (3 to 12 atoms): 17 to 112 s each on 4 vCPUs (AMD EPYC).", "PBE0 single points without and with spin–orbit coupling, in the DFT code, 4 runs (3 to 12 atoms): 4 to 10 s each on 4 vCPUs (AMD EPYC).", "CCSD(T) in a triple-zeta basis, and MP2 in a quadruple-zeta one, in the DFT code, 2 runs (12 atoms): 43 to 44 s each on 16 vCPUs (AMD EPYC).", "CCSD(T) in a triple-zeta basis, and MP2 in a quadruple-zeta one, in the DFT code (3 atoms): 6 s on 4 vCPUs (AMD EPYC).", "CCSD(T) in a triple-zeta basis, and MP2 in a quadruple-zeta one, in the DFT code (9 atoms): 7 s on 8 vCPUs (AMD EPYC).", "search for the saddle point, with the learned potential OrbMol-v2 (12 atoms): 121 s on 4 vCPUs (AMD EPYC).", "PBE0-D3(BJ) saddle search and vibrations, in the DFT code (12 atoms): 266 s on 4 vCPUs (AMD EPYC)."]}